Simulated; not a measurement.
{"formula": "MgZnGa14", "space_group": "Cmmm", "property": "electric field gradients and quadrupole couplings", "method": {"name": "r²SCAN", "program": "dft", "known_error": "In our tests on 74 crystals, 83 quadrupole couplings of various elements lay typically 10% from the measured ones, and within 25% four times in five, though small ones can be far off."}, "caution": "Some of these results are doubtful; see the notes after them.", "structure": {"cell": {"a": 8.213, "b": 8.454, "c": 8.127}, "sites": [["Mg", "2a", 0, 0, 0], ["Zn", "2b", 0.5, 0, 0], ["Ga", "2c", 0.5, 0, 0.5], ["Ga", "2d", 0, 0, 0.5], ["Ga", "4e", 0.25, 0.25, 0], ["Ga", "4f", 0.25, 0.25, 0.5], ["Ga", "8n", 0, 0.2531, 0.2473], ["Ga", "8o", 0.2553, 0, 0.249]], "relaxed_in": "r²SCAN", "starting_structure": "a calculated one from the Alexandria database"}, "values": {"sites": null}, "ground_state": {"method": "r²SCAN", "program": "dft", "energy_above_hull_meV_per_atom": 126, "magnetic_order": "none"}, "notes_on_the_results": {"notes": ["The gradients are for atoms at rest. Vzz is the tensor's principal value of largest size, in 10²¹ V/m², and η its asymmetry. C_Q is the size of eQVzz/h, for ⁶⁹Ga, which has spin 3/2 and Q = +171 mb (Stone, IAEA, INDC(NDS)-0833, 2021). A site's number counts its element's sites in the structure's order. None is given as a value, since a gradient at Ga didn't settle.", "The gradient at Ga1 didn't settle, since its Vzz of about +0.81 changes by 0.25 on a coarser mesh of k-points.", "The gradient at Ga2 didn't settle, since its Vzz of about −0.65 changes by 0.25 on a coarser mesh of k-points.", "At Ga3, Vzz = −2.82 towards a neighbouring Mg and η = 0.14, so ⁶⁹Ga has C_Q = 11.7 MHz and its NQR line at 5.85 MHz. A coarser mesh of k-points changes it by 6%.", "The gradient at Ga4 didn't settle, since its Vzz of about +0.61 changes by 0.23 on a coarser mesh of k-points.", "At Ga5, Vzz = −1.06 along its bonds to Ga and Mg and η = 0.32, so ⁶⁹Ga has C_Q = 4.37 MHz and its NQR line at 2.22 MHz. A coarser mesh of k-points changes it by 8%.", "At Ga6, Vzz = −1.50 along its bonds to Ga and Mg and η = 0.77, so ⁶⁹Ga has C_Q = 6.22 MHz and its NQR line at 3.40 MHz. A coarser mesh of k-points changes it by 6%.", "By Löwdin's projections, Ga3's p orbital along the axis of Vzz holds 0.78 electrons, and the two across it 0.67 each on average; Ga5's p orbital along the axis of Vzz holds 0.68 electrons, and the two across it 0.64 each on average; Ga6's p orbital along the axis of Vzz holds 0.69 electrons, and the two across it 0.63 each on average. These counts move charge from anions to cations, so they compare only between sites with like neighbours, and to about 0.03 electron. In our tests an imbalance of under 0.2 electron followed the gradient poorly.", "Vzz at other sites: Mg +0.05, Zn −0.75.", "At another element's site that isn't called unsure, a coarser mesh of k-points may change the gradient by up to a quarter, or by 0.04 × 10²¹ V/m² where it is small."]}, "run_times": {"this_property": ["r²SCAN single point with electric field gradients, 2 runs (16 atoms): 13 s (288 k-points) and 17 s (640 k-points) on 16 vCPUs (AMD EPYC).", "r²SCAN single point (16 atoms, 810 k-points): 39 s on 16 vCPUs (AMD EPYC).", "Together these used 18 vCPU-minutes."]}}